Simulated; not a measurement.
{"material": "amorphous As₂₁Sb₁₆Se₅₀Te₁₃", "nominal_atomic_percent": {"As": 21.0, "Sb": 16.0, "Se": 50.0, "Te": 13.0}, "how_its_cells_were_made": "A learned potential (a NEP) cooled 6 melts of about 100 atoms (starting temperature 1200 K) at 0.7 K/ps, under 0.3 GPa, and another, PET-MAD, annealed them. VASP, in r²SCAN+rVV10 without spin, then relaxed each glass's atoms and volume at 0 K. The melts were cooled under a load, which was chosen to bring six trial glasses near their measured densities. So fast a quench leaves more disorder than a real glass has, and the composition may really crystallise or unmix.", "cells": 6, "density": {"method": "The volume that VASP's r²SCAN+rVV10 gave after the learned potential's quench.", "known_error": "It was about 4% under the measured density in 32 chalcogenide glasses and films.", "g_per_cm3": 4.99}, "thermal_conductivity": {"method": "Calculated by the harmonic theory of Allen and Feldman, in r²SCAN+rVV10 without spin, by our plane-wave PAW DFT code. That relaxed each cell's atoms again at its volume, to 0.003 eV/Å, and found its force constants by perturbation theory, at 300 eV and Γ. They were interpolated to 4×4×4 wavevectors, with the long-ranged forces of the Born charges. A mode's diffusivity sums its couplings to the others by the heat flux, and we gave that sum's delta function a Gaussian's standard deviation of 0.33 to 0.34 meV, which is four spacings of the lower half of the modes. The modes have Bose–Einstein statistics, and the structure is frozen at every temperature. Anharmonicity, the long free paths of sound waves, any electrons' heat and a film's interfaces are left out.", "known_error": "It usually reads low, and it failed its check on changes. For about 35 chalcogenide glasses and films at room temperature, it gave a median of about 0.75 of the measured value, and 0.6 to 1.15 for eight in ten. Most bulk selenides read about 0.7, as did Ge₂Sb₂Te₅, the best-measured film, while one laboratory's films and two Te-rich glasses mostly read high. It followed the changes among bulk Ge–Ga–Se glasses, but among like tellurides it did worse than assuming none. Other temperatures are unchecked, and many such glasses soften or crystallise below 600 K.", "numerical_tests": "In tests on about ten chalcogenide cells, another k-point moved the value at 300 K by up to 4%, and the recommended 500 eV by about 1% at most. Leaving out the Born charges' forces lowered it by 2 to 6%. VASP's force constants, with our own sum, gave 7% more in one cell. Twice the atoms moved GeSe₂'s by −1 ± 3%.", "cautions": ["Some of these results are doubtful; see the notes after them."], "at_300_k_w_per_m_k": 0.148, "its_standard_error_over_the_cells": 0.004, "by_cell_at_300_k_w_per_m_k": {"1": 0.151, "2": 0.143, "3": 0.155, "4": 0.143, "5": 0.135, "6": 0.161}, "thermal_diffusivity_at_300_k_mm2_per_s": 0.113, "by_temperature_w_per_m_k": {"100 K": 0.136, "150 K": 0.143, "200 K": 0.146, "250 K": 0.147, "300 K": 0.148, "400 K": 0.149, "500 K": 0.149, "600 K": 0.149}, "notes_on_the_results": {"cautions": ["In cells 3 and 5, some interpolated modes away from Γ are imaginary, and are left out."]}}, "minimum_thermal_conductivity": {"method": "Cahill and Pohl's formula, for comparison, with the speeds of sound from Voigt's averages of VASP's r²SCAN+rVV10 elastic constants. For those a learned potential proposed how the ions follow a strain.", "known_error": "It reads high. For about 35 chalcogenides, the value at 300 K was a median 1.3 times the measured one, and 1.1 to 2.1 for eight in ten. Such cells' Young's moduli average about 14% under the measured ones, so the speeds are probably a little low.", "longitudinal_and_transverse_speeds_km_per_s": [2.22, 1.19], "at_300_k_w_per_m_k": 0.26, "at_high_temperature_w_per_m_k": 0.26}, "thermodynamics": {"method": "Our harmonic sums over the same r²SCAN+rVV10 modes of our DFT code, at constant volume.", "known_error": "They weren't checked against measurements. They leave out anharmonicity, expansion, the glass transition and the configurational entropy.", "heat_capacity_j_per_g_k": {"100 K": 0.205, "150 K": 0.236, "200 K": 0.251, "250 K": 0.258, "300 K": 0.263, "400 K": 0.267, "500 K": 0.269, "600 K": 0.27}, "vibrational_entropy_at_300_k_j_per_k_and_mole_of_atoms": 44.5, "zero_point_energy_mev_per_atom": 23.0}, "vibrations": {"method": "Our sums over the same harmonic r²SCAN+rVV10 modes and Allen–Feldman diffusivities of our DFT code, with the cells pooled. A participation ratio is 1 where all atoms share a mode's energy equally.", "known_error": "They weren't checked against measurements. In four cells of various glasses, VASP's wavenumbers agreed within about 5 cm⁻¹ (root mean square). So small a cell describes the lowest band poorly, and overstates a localised mode's participation ratio.", "columns": ["per cent of the modes", "their mean diffusivity in mm²/s", "per cent of the conductivity at 300 K", "their mean participation ratio at Γ", "per cent of the infrared intensity at Γ, by the Born charges of every cell"], "by_wavenumber_per_cm": {"0 to 20": [3.1, 0.428, 12.1, 0.4, 0.6], "20 to 40": [10.4, 0.271, 26.0, 0.49, 2.4], "40 to 60": [12.5, 0.19, 21.8, 0.48, 4.2], "60 to 80": [12.7, 0.14, 16.2, 0.45, 5.7], "80 to 100": [10.7, 0.096, 9.4, 0.38, 6.7], "100 to 120": [7.4, 0.058, 3.9, 0.28, 6.3], "120 to 140": [4.5, 0.032, 1.3, 0.15, 6.5], "140 to 160": [3.3, 0.033, 1.0, 0.11, 8.0], "160 to 180": [4.7, 0.039, 1.6, 0.12, 15.2], "180 to 200": [7.0, 0.041, 2.5, 0.16, 15.4], "200 to 220": [8.1, 0.032, 2.2, 0.17, 12.1], "220 to 240": [6.5, 0.02, 1.1, 0.11, 8.9], "240 to 260": [6.7, 0.014, 0.8, 0.09, 6.0], "260 to 280": [2.2, 0.007, 0.1, 0.05, 2.0], "280 to 300": [0.1, 0.0, 0.0, 0.03, 0.1]}}, "run_times": ["r²SCAN+rVV10 relaxation, perturbation theory with a field and Allen–Feldman sums in our DFT code, 6 runs (98 to 102 atoms): 1,015 to 1,492 s each on 16 vCPUs (AMD EPYC)."]}